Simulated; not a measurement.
{"formula": "C13H18N2O2S", "space_group": "P-1", "property": "Bader charges", "method": {"name": "r²SCAN+rVV10, with Bader's analysis of the density", "program": "our DFT code", "known_error": "In our tests on over 100 crystals, our DFT code's and VASP's mean charges of an element differed by 0.01 e in the median, and by about 0.3 e at most, in perchlorates, where our DFT code's match a calculation with all the electrons."}, "notes": ["Sites are numbered by element in the order of the structure's list, and are given only where an element's atoms differ by 0.05 e or more.", "A Bader charge is not an oxidation state: in a salt it's usually smaller, and in an alloy it also counts how the atoms share the space.", "Our own script averages the atoms' charges, and gives any maximum of the density on a bond between two like atoms of a non-metal or metalloid to those atoms.", "The remaining notes are on the crystal's structure and ground state.", "In a crystal of molecules, the gap in r²SCAN+rVV10 was typically 35 to 45% narrower than by G₀W₀ in our tests."], "structure": {"cell": {"a": 6.037, "b": 9.838, "c": 10.847, "alpha": 76.83, "beta": 81.11, "gamma": 86.76}, "sites": [["C", "2i", 0.0363, 0.0762, 0.2135], ["C", "2i", 0.0997, 0.7905, 0.8008], ["C", "2i", 0.1012, 0.2879, 0.9736], ["C", "2i", 0.1247, 0.7249, 0.9404], ["C", "2i", 0.2177, 0.1454, 0.9812], ["C", "2i", 0.2463, 0.0748, 0.1191], ["C", "2i", 0.2552, 0.4092, 0.6028], ["C", "2i", 0.3547, 0.4895, 0.6679], ["C", "2i", 0.356, 0.2824, 0.587], ["C", "2i", 0.3506, 0.684, 0.2986], ["C", "2i", 0.3491, 0.4732, 0.2043], ["C", "2i", 0.4458, 0.7646, 0.3651], ["C", "2i", 0.4493, 0.5568, 0.2804], ["H", "2i", 0.0106, 0.7184, 0.7632], ["H", "2i", 0.0808, 0.3351, 0.8745], ["H", "2i", 0.1026, 0.4447, 0.5635], ["H", "2i", 0.1188, 0.08, 0.9419], ["H", "2i", 0.2074, 0.6224, 0.9448], ["H", "2i", 0.2074, 0.3578, 0.0037], ["H", "2i", 0.167, 0.487, 0.2144], ["H", "2i", 0.235, 0.7886, 0.9749], ["H", "2i", 0.1953, 0.721, 0.2621], ["H", "2i", 0.2643, 0.8038, 0.7424], ["H", "2i", 0.2999, 0.9586, 0.6046], ["H", "2i", 0.2798, 0.5901, 0.677], ["H", "2i", 0.3099, 0.9675, 0.1275], ["H", "2i", 0.3813, 0.1559, 0.9211], ["H", "2i", 0.3721, 0.132, 0.1496], ["H", "2i", 0.3633, 0.8617, 0.3797], ["H", "2i", 0.4138, 0.508, 0.1025], ["H", "2i", 0.3902, 0.3622, 0.2331], ["O", "2i", 0.0384, 0.2521, 0.4608], ["O", "2i", 0.4119, 0.1421, 0.4065], ["N", "2i", -0.0018, 0.0335, 0.6964], ["N", "2i", 0.1709, 0.0307, 0.5982], ["S", "2i", 0.2378, 0.1809, 0.501]], "relaxed_in": "r²SCAN+rVV10", "starting_structure": "a measured one from the Crystallography Open Database"}, "values": {"mean_charges_e": {"C": 0.03, "H": 0.06, "O": -1.39, "N": -0.92, "S": 3.17}, "charges_of_unlike_sites_e": {"C1": 0.68, "C2": -0.01, "C3": 0.03, "C4": 0.03, "C5": 0.02, "C6": 0.01, "C7": -0.01, "C8": -0.02, "C9": -0.21, "C10": -0.03, "C11": -0.02, "C12": -0.01, "C13": -0.01, "H1": 0.05, "H2": 0.01, "H3": 0.08, "H4": 0.0, "H5": 0.0, "H6": -0.02, "H7": 0.02, "H8": -0.01, "H9": 0.07, "H10": 0.03, "H11": 0.49, "H12": 0.07, "H13": 0.02, "H14": 0.01, "H15": 0.02, "H16": 0.11, "H17": 0.01, "H18": 0.04, "N1": -0.82, "N2": -1.02}, "mean_basin_volumes_Å3": {"C": 9.6, "H": 6.4, "O": 17.4, "N": 13.5, "S": 5.6}}, "ground_state": {"method": "r²SCAN+rVV10", "program": "our DFT code", "energy_above_hull_meV_per_atom": 195, "magnetic_order": "none"}, "notes_on_the_results": {"notes": ["The remaining notes are on the crystal's structure and ground state.", "Its volume ends 6% smaller than in the measured structure from which it began. The calculation leaves out thermal and zero-point expansion."]}, "run_times": {"this_property": ["Our DFT code, r²SCAN+rVV10 single point with Bader charges (72 atoms, 72 k-points): 56 s on 16 vCPUs (Intel Xeon)."]}}